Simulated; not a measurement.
{"formula": "TlSmSe2", "space_group": "R-3m", "property": "Seebeck coefficient against doping and temperature", "of": {"carriers": "holes"}, "method": {"name": "Boltzmann equation at a constant relaxation time, on r²SCAN's bands with spin–orbit coupling and without rVV10", "program": "VASP 6.6.1 and BoltzTraP2 26.3.1", "known_error": "In our only tests with gaps over 1 eV in r²SCAN, on three oxides and TiCoSb, whose gaps reach 2.2 eV, it fell short of all 14 measured coefficients, typically by a third."}, "notes": ["The bands are VASP's, with its own PAW files, since our DFT code can't give spin–orbit coupling with the PAW files that we made to hold 4f in the core. So their gap without the coupling can differ from the ground state's.", "BoltzTraP2 interpolated the bands from 421 k-points that symmetry leaves distinct, and misses further points near the edges by about 1 meV.", "Each mass is that of one parabolic band with as many holes and the same conductivity or Seebeck coefficient.", "The values without an axis are for grains of all orientations side by side.", "While one sign of carrier conducts, the coefficient depends on how the relaxation time changes with energy, and not on its length. The second set of values has scattering in proportion to the density of states, which in doped crystals missed measurements by more, nearly always falling short, and sometimes had the wrong sign.", "The highest power factor is sought among the dopings of 10¹⁷ to 10²¹ per cm³ that give the coefficient the carriers' own sign, and leave the Fermi level within 0.5 eV of the gap.", "Doping only moves the Fermi level in the static crystal's bands, which is crude at 10²¹ per cm³. Phonon drag and polarons are left out, and whether the crystal can be so doped or so heated isn't calculated.", "The remaining notes are on the crystal's structure and ground state.", "Sm is calculated as trivalent, with its 4f electrons held in the core, so their moment and levels are left out. Its PAW file is pslibrary's, regenerated with an added f projector that was set by agreement with VASP.", "Sm's empty 4f level may really lie below the conduction band, and narrow the gap.", "The gap in r²SCAN+rVV10 is typically 20 to 30% too narrow, by our tests.", "The ground state's values with spin–orbit coupling are our DFT code's without it, plus the changes that VASP finds in r²SCAN, since our DFT code can't add it with our PAW files that hold 4f electrons in the core."], "caution": "Some of these results are doubtful; see the notes after them.", "structure": {"cell": {"a": 4.217, "c": 23.036}, "sites": [["Tl", "3a", 0, 0, 0], ["Sm", "3b", 0, 0, 0.5], ["Se", "6c", 0, 0, 0.2369]], "relaxed_in": "r²SCAN+rVV10", "starting_structure": "a calculated one from the Materials Project"}, "values": {"net_doping_per_cm3": [1e+18, 1e+19, 1e+20, 1e+21], "seebeck_coefficient_microvolt_per_K": {"300 K": [332, 152, 45, null], "600 K": [426, 235, 88, null], "900 K": [485, 291, 127, null]}, "seebeck_coefficient_with_scattering_by_density_of_states_microvolt_per_K": {"300 K": [279, 108, 18, null], "600 K": [368, 179, 41, null], "900 K": [421, 228, 67, null]}, "seebeck_coefficient_by_axis_microvolt_per_K": {"a": {"300 K": [333, 153, 47, null], "600 K": [429, 238, 92, null], "900 K": [490, 296, 133, null]}, "c": {"300 K": [331, 150, 43, null], "600 K": [423, 232, 84, null], "900 K": [480, 286, 120, null]}}, "conductivity_over_relaxation_time_1e18_per_ohm_m_s": {"300 K": [0.1, 0.97, 7.9, null], "600 K": [0.092, 0.9, 7.7, null], "900 K": [0.085, 0.83, 7.3, null]}, "conductivity_over_relaxation_time_by_axis_1e18_per_ohm_m_s": {"a": {"300 K": [0.073, 0.71, 6.0, null], "600 K": [0.068, 0.67, 5.9, null], "900 K": [0.064, 0.63, 5.7, null]}, "c": {"300 K": [0.15, 1.5, 12, null], "600 K": [0.14, 1.4, 11, null], "900 K": [0.13, 1.2, 11, null]}}, "undoped_seebeck_coefficient_microvolt_per_K": {"900 K": 306}, "undoped_seebeck_coefficient_with_scattering_by_density_of_states_microvolt_per_K": {"900 K": 737}, "undoped_seebeck_coefficient_by_axis_microvolt_per_K": {"a": {"900 K": 23}, "c": {"900 K": 788}}, "undoped_conductivity_over_relaxation_time_1e18_per_ohm_m_s": {"900 K": 0.0022}, "undoped_conductivity_over_relaxation_time_by_axis_1e18_per_ohm_m_s": {"a": {"900 K": 0.0021}, "c": {"900 K": 0.0024}}, "undoped_carriers_of_each_sign_per_cm3": {"900 K": 1.9e+16}, "fermi_level_below_the_valence_band_top_eV": {"300 K": [-0.03, 0.05, 0.24, null], "600 K": [-0.13, 0.01, 0.22, null], "900 K": [-0.24, -0.06, 0.2, null]}, "conductivity_mass_in_electron_masses": {"300 K": [0.28, 0.29, 0.36, null], "600 K": [0.31, 0.31, 0.37, null], "900 K": [0.33, 0.34, 0.38, null]}, "seebeck_mass_in_electron_masses": {"300 K": [0.28, 0.29, 0.32, null], "600 K": [0.3, 0.3, 0.33, null], "900 K": [0.31, 0.32, 0.35, null]}, "highest_power_factor_over_relaxation_time_1e10_W_per_m_K2_s": {"300 K": 2.2, "600 K": 6.3, "900 K": 12}, "doping_at_that_power_factor_per_cm3": {"300 K": 1e+19, "600 K": 4e+19, "900 K": 1e+20}, "seebeck_coefficient_at_that_power_factor_microvolt_per_K": {"300 K": 136, "600 K": 129, "900 K": 122}, "gap_of_these_bands_eV": 1.36}, "ground_state": {"method": "r²SCAN+rVV10", "program": "our DFT code", "energy_above_hull_meV_per_atom": 0, "magnetic_order_without_4f_moments": "none"}, "notes_on_the_results": {"notes": ["The bands have a gap of 1.36 eV, against a gap of 1.40 eV without spin–orbit coupling. The 4f electrons of Sm are held in the core. That leaves out their moments, which would scatter the carriers, and their levels, which may lie in the gap and trap them.", "Within 0.3 eV of their top, the valence bands have maxima at the zone-boundary point k = (0, 0, 1.5) (one valley). Here k is in the reciprocal axes of the conventional cell. Valleys with a barrier of under 15 meV between them count as one.", "The undoped values hang on the gap, and the coefficient above all on the assumption that electrons and holes have the same relaxation time. At 900 K they hold only for a perfect crystal, since a real one's defects can outnumber so few carriers. At 300 and 600 K the gap is too wide for the sums to give them.", "A null Seebeck coefficient at one doping is where the Fermi level would lie over 0.5 eV beyond the gap, which wasn't calculated."]}, "run_times": {"this_property": ["VASP, r²SCAN single point, 2 runs (4 atoms): 19 s (49 k-points, light settings) and 38 s (196 k-points) on 4 vCPUs (AMD EPYC).", "VASP, r²SCAN single point with band energies (4 atoms, 100 k-points, bands at 95 k-points): 1.8 min on 4 vCPUs (AMD EPYC).", "VASP, r²SCAN+SOC single point with band energies, 3 runs (4 atoms, 100 k-points): from 3.4 min (bands at 48 k-points) to 11 min (bands at 255 k-points) on 16 vCPUs (Intel Xeon), summing to 22 min.", "BoltzTraP2, band interpolation and Boltzmann transport (4 atoms, 5 bands, 421 irreducible k-points): 7 s on 4 vCPUs (AMD EPYC).", "BoltzTraP2, band interpolation and search for valleys (4 atoms, 5 bands, 421 irreducible k-points): 8 s on 4 vCPUs (AMD EPYC).", "Together these used 6.0 vCPU-hours."]}}